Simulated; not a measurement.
{"formula": "La2Ag3Zn", "space_group": "Cm", "property": "relaxed structure and formation energy", "method": {"name": "r²SCAN", "program": "dft", "known_error": "On alloys and other crystals with few anions or none in our tests, it missed measured formation enthalpies by 0.05 eV per atom and volumes by 1.5% on average. Its competing phases and elements may have used any of our builds. Put on one zero, their energies agreed within 0.13 meV per atom in nine of ten, but about one magnetic run in fifty ended in another state."}, "notes": ["A learned potential took the relaxation's first steps, and DFT finished it. No distortion of lower symmetry was looked for, except any that an order of spins or orbitals brings, so the crystal may be unstable against one.", "The hull is built from a list of measured and predicted phases of these elements, in the same method. Most of those were relaxed by a learned potential and then loosely by DFT, which in a few left the potential's cell as it was.", "In our tests the cohesive energies of 22 transition metals missed by 0.4 eV per atom on average, and a compound carries its elements' errors in proportion.", "The states at the Fermi level are averaged over about 0.1 eV.", "A label such as La1 counts that element's sites, in the structure's order.", "The formation energy is relative to double hcp La, fcc Ag and hcp Zn.", "Our list of phases has no other structure of this formula, so none was compared."], "values": {"formation_energy_eV_per_atom": -0.325, "energy_above_hull_meV_per_atom": 1, "cohesive_energy_eV_per_atom": 3.32, "band_gap_eV": 0.0, "states_at_fermi_level_per_eV_per_atom": 0.78, "unenhanced_sommerfeld_coefficient_mJ_per_K2_per_mol_of_atoms": 1.83, "density_g_per_cm3": 7.74, "volume_Å3_per_atom": 23.84, "magnetic_order": "none", "dimensions_of_bonding": 3, "is_polar": true, "nearest_neighbours_Å": {"Ag–Zn": 2.7, "Ag–Ag": 2.81, "La–Ag": 3.2}, "neighbours": {"La1": "9 Ag at 3.23 to 3.45 Å, 3 Zn (1 at 3.27 and 2 at 3.28 Å) and 2 La at 3.67 and 3.75 Å", "La2": "9 Ag at 3.20 to 3.39 Å, 3 Zn (1 at 3.29 and 2 at 3.42 Å) and 2 La at 3.67 and 3.75 Å", "Ag1": "2 Zn at 2.70 Å, 2 Ag at 2.84 and 3.14 Å and 6 La at 3.20 to 3.40 Å", "Ag2": "1 Zn at 2.70 Å, 3 Ag (2 at 2.81 and 1 at 3.14 Å) and 6 La (2 at 3.25, 3 at 3.33 and 1 at 3.45 Å)", "Ag3": "3 Ag (2 at 2.81 and 1 at 2.84 Å), 1 Zn at 3.03 Å and 6 La at 3.23 to 3.39 Å", "Zn": "4 Ag (3 at 2.70 and 1 at 3.03 Å) and 6 La at 3.27 to 3.42 Å"}, "lowest_mixture_of_other_formulas": [{"formula": "LaAg2", "space_group": "Imma", "share_of_atoms": 0.5, "formation_energy_eV_per_atom": -0.3, "structure_is_from": "the Materials Project"}, {"formula": "LaAgZn", "space_group": "Imm2", "share_of_atoms": 0.5, "formation_energy_eV_per_atom": -0.352, "structure_is_by_analogy": true}], "energy_above_that_mixture_meV_per_atom": 1}, "structure": {"cell": {"a": 10.938, "b": 4.758, "c": 7.352, "beta": 131.63}, "sites": [["La", "2a", 0, 0, 0], ["La", "2a", 0.0619, 0, 0.5666], ["Ag", "2a", 0.356, 0, 0.5691], ["Ag", "2a", 0.3775, 0, 0.1645], ["Ag", "2a", 0.6952, 0, 0.9906], ["Zn", "2a", 0.7012, 0, 0.4088]], "relaxed_in": "r²SCAN", "before_relaxation": {"source": "a calculated one from the Open Quantum Materials Database", "space_group": "Cm", "cell": {"a": 10.975, "b": 4.822, "c": 7.255, "beta": 131.13}, "sites": [["La", "2a", 0, 0, 0], ["La", "2a", 0.0649, 0, 0.5692], ["Ag", "2a", 0.3572, 0, 0.5701], ["Ag", "2a", 0.3783, 0, 0.166], ["Ag", "2a", 0.696, 0, 0.9903], ["Zn", "2a", 0.7016, 0, 0.4112]]}}, "notes_on_the_results": {"notes": ["The relaxed crystal is itself among the listed phases, one from OQMD.", "No lower state came from starting with parallel or opposed spins."]}, "run_times": {"relaxation_and_ground_state": ["The learned potential PET-MAD, first guess at the structure, which DFT may not use (6 atoms): 12 s on 4 vCPUs (Intel Xeon).", "r²SCAN single point, 10 runs: from 12 s (6 atoms, 256 k-points, light settings) to 74 s (12 atoms, 128 k-points, spin-polarised, light settings) on 4 vCPUs, summing to 6.3 min.", "r²SCAN single point (12 atoms, 128 k-points, spin-polarised, light settings): 19 s on 16 vCPUs (AMD EPYC).", "r²SCAN relaxation (6 atoms, 288 k-points, 6 steps): 53 s on 4 vCPUs (Intel Xeon Platinum 8259CL).", "r²SCAN single point with band energies (6 atoms, 320 k-points, bands at 404 k-points): 60 s on 4 vCPUs (Intel Xeon Platinum 8124M).", "Together these used 39 vCPU-minutes."]}}